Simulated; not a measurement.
{"material": "amorphous Al₇₅Ba₂₅ oxide", "family": "silicate glasses and oxynitrides", "design": {"base": "Al", "second": "Ba", "second_percent": 25, "third": null, "third_percent": 0, "fourth": null, "fourth_percent": 0, "nitrogen": 0}, "nominal_atomic_percent": {"Al": 31.58, "Ba": 10.53, "O": 57.89}, "method": "One cell of this glass, which learned potentials quenched from the melt and DFT then relaxed. One cell's values scatter about the glass's. Springs kept the hot anions from pairing. So fast a quench leaves more disorder than a real glass has, and the composition may really crystallise or unmix. VASP then calculated the cells in r²SCAN+rVV10 at one k-point, without spin. A cell counts as relaxed if no force is over 0.15 eV/Å. A learned potential proposes how the ions follow a strain or a field, and directions in which it slides are pinned. That can leave one cell's modulus a fifth too high. The moduli are Voigt's averages, an upper bound. Neighbours are counted within 1.32 times the cation's usual distance to its three nearest anions, and their means are over the cations. The mean bond length averages each kind of bond's median. The formation energy is from the elements' crystals and molecules, whose runs had their own cutoff and k-meshes, with no correction. The electrons' responses are plain r²SCAN's. The spectrum is of independent electrons on a finer mesh, with the empty bands raised by HSE06's shift. Tauc's line is fitted where α is 30,000 to 200,000 per cm, and no gap is given where it ends well below the cells' lowest transitions. The index is at 633 nm, from ε∞ in a finite field, with that spectrum's dispersion.", "check_against_measurements": {"summary": "Against measurements on dense films and bulk glasses of oxides and oxynitrides, this method's mean error, and its root-mean-square error in a change, were: density 1% low and 5% (45 cases); Young's modulus 18% low and 21% (29 cases); index 1% high and 3% (34 cases); dielectric constant κ 3% low and 37% (76 cases); Tauc gap 13% low and 23% (31 cases, and 1 with no value). Over amorphous materials of all sorts, they were 1% high and 2% for 50 bond lengths, and 1% high and 13% for 53 coordination numbers. No formation energy or thermal conductivity was compared.", "properties": {"density": {"bar": "met", "least_change_taken_as_resolved": "12%"}, "Young's modulus": {"bar": "missed, with an error in a change of 21% (23% among films), against a bar of 11% and 64% for predicting no change", "least_change_taken_as_resolved": "26%"}, "refractive index": {"bar": "missed, with an error in a change of 4.1% among films, against a bar of 3.5% and 19% for predicting no change", "least_change_taken_as_resolved": "7%"}, "dielectric constant κ": {"bar": "missed, with an error in a change of 37% (45% among films), against a bar of 15% and 90% for predicting no change", "least_change_taken_as_resolved": "57%"}, "Tauc gap": {"bar": "missed, with an error in a change of 23%, against a bar of 9% and 39% for predicting no change", "least_change_taken_as_resolved": "26%"}, "mean bond length": {"bar": "missed, with an error in a change of 2.7% among films, against a bar of 2% and 22% for predicting no change", "least_change_taken_as_resolved": "4%"}, "mean coordination number": {"bar": "missed, with an error in a change of 13% (15% among films), against a bar of 10% and 69% for predicting no change", "least_change_taken_as_resolved": "17%"}}}, "atoms_in_the_cell": {"Al": 32, "Ba": 11, "O": 59}, "density_g_per_cm3": 3.826, "youngs_modulus_gpa": 78.455, "mean_coordination": 5.047, "mean_bond_length_angstrom": 2.174, "formation_energy_ev_per_atom": -3.257, "static_dielectric_constant": 10.772, "refractive_index": 1.696, "tauc_gap_ev": 5.541, "bulk_modulus_gpa": 69.604, "shear_modulus_gpa": 29.896, "electronic_dielectric_constant": 2.824, "hse06_gap_between_levels_at_gamma_ev": 5.139, "failures": [], "structure_from_the_learned_potential": {"cubic_cell_side_angstrom": 11.318, "positions_angstrom": {"Al": [[6.317, 5.695, 6.558], [10.331, 0.744, 3.7], [7.956, 6.999, 8.58], [10.669, 11.067, 10.382], [9.599, 9.801, 1.924], [7.5, 4.93, 3.587], [10.741, 2.388, 0.858], [1.927, 3.547, 4.084], [2.103, 0.234, 4.138], [2.387, 3.699, 0.663], [3.92, 1.568, 5.831], [4.469, 1.12, 10.946], [2.889, 6.204, 3.711], [2.449, 10.292, 10.294], [6.596, 0.471, 9.041], [1.575, 8.312, 8.131], [3.573, 4.538, 6.623], [9.931, 9.204, 8.165], [5.364, 6.859, 3.813], [7.647, 7.859, 2.184], [9.968, 3.476, 5.019], [7.756, 3.22, 1.332], [9.992, 5.186, 9.898], [3.899, 10.786, 7.894], [8.655, 2.04, 10.115], [2.029, 5.328, 9.352], [6.952, 0.085, 0.609], [3.178, 8.72, 5.724], [7.592, 6.005, 0.151], [8.104, 9.219, 10.866], [8.767, 4.172, 7.849], [0.951, 11.185, 1.543]], "Ba": [[7.078, 1.945, 5.94], [4.665, 2.373, 2.705], [0.38, 1.203, 7.163], [0.275, 5.773, 6.702], [10.59, 5.539, 2.39], [5.265, 4.113, 9.613], [4.066, 9.431, 2.249], [0.594, 7.747, 0.044], [11.202, 8.896, 4.512], [7.035, 9.471, 5.8], [4.78, 7.854, 9.265]], "O": [[6.324, 5.67, 4.748], [4.215, 9.21, 7.044], [9.097, 3.656, 9.543], [9.019, 4.811, 4.431], [4.512, 3.083, 6.422], [5.735, 1.706, 9.919], [9.39, 6.048, 11.249], [3.939, 7.473, 4.718], [0.429, 0.27, 4.663], [0.279, 3.794, 4.519], [2.784, 4.865, 5.008], [3.539, 2.406, 0.281], [9.436, 1.893, 4.627], [7.027, 10.581, 10.313], [2.298, 4.433, 7.834], [11.085, 1.128, 2.058], [1.683, 8.053, 6.403], [8.522, 8.567, 9.193], [6.899, 6.251, 9.759], [2.218, 9.867, 8.613], [9.795, 9.804, 11.27], [5.142, 0.856, 4.815], [9.462, 9.15, 6.513], [10.497, 10.801, 8.7], [6.969, 4.337, 0.259], [7.299, 7.829, 0.411], [6.373, 8.23, 3.366], [9.281, 5.836, 8.308], [7.611, 6.046, 2.216], [4.307, 6.125, 2.663], [5.277, 0.321, 1.021], [0.703, 3.41, 0.439], [7.807, 10.085, 1.373], [2.454, 3.903, 2.464], [2.398, 7.025, 9.0], [7.183, 4.286, 7.189], [0.322, 5.332, 9.568], [2.739, 9.998, 4.605], [7.751, 1.664, 0.384], [9.975, 3.51, 6.794], [3.809, 11.269, 9.803], [1.026, 11.093, 11.04], [2.876, 9.006, 0.022], [9.363, 10.676, 3.446], [10.2, 1.413, 10.728], [5.707, 11.195, 7.702], [2.908, 4.925, 10.798], [7.02, 7.203, 7.12], [7.039, 3.356, 2.947], [4.718, 5.701, 7.24], [2.99, 0.655, 6.981], [9.354, 8.118, 2.453], [11.248, 8.154, 8.654], [2.409, 0.206, 2.397], [0.133, 9.725, 1.959], [2.59, 1.949, 4.612], [8.058, 1.346, 8.633], [9.472, 3.384, 1.462], [1.339, 6.821, 3.307]]}}, "structure_relaxed_by_dft": {"cubic_cell_side_angstrom": 11.292, "positions_angstrom": {"Al": [[6.294, 5.678, 6.537], [10.321, 0.75, 3.687], [7.936, 6.976, 8.556], [10.66, 11.048, 10.363], [9.609, 9.766, 1.899], [7.471, 4.921, 3.585], [10.722, 2.396, 0.863], [1.929, 3.549, 4.067], [2.109, 0.239, 4.152], [2.382, 3.689, 0.653], [3.919, 1.574, 5.839], [4.464, 1.105, 10.913], [2.882, 6.217, 3.698], [2.449, 10.266, 10.271], [6.591, 0.466, 9.015], [1.551, 8.297, 8.111], [3.567, 4.547, 6.593], [9.891, 9.202, 8.138], [5.357, 6.852, 3.784], [7.628, 7.87, 2.167], [9.946, 3.474, 5.003], [7.727, 3.196, 1.345], [9.963, 5.173, 9.876], [3.901, 10.762, 7.885], [8.633, 2.031, 10.107], [2.019, 5.3, 9.317], [6.938, 0.059, 0.624], [3.181, 8.698, 5.727], [7.559, 5.982, 0.159], [8.083, 9.183, 10.837], [8.737, 4.141, 7.835], [0.98, 11.171, 1.548]], "Ba": [[7.079, 1.917, 5.912], [4.643, 2.311, 2.701], [0.403, 1.224, 7.173], [0.249, 5.779, 6.705], [10.549, 5.53, 2.379], [5.244, 4.099, 9.575], [4.066, 9.407, 2.26], [0.645, 7.694, 0.069], [11.162, 8.869, 4.508], [6.96, 9.455, 5.804], [4.751, 7.799, 9.284]], "O": [[6.284, 5.65, 4.729], [4.211, 9.179, 7.058], [9.072, 3.643, 9.533], [8.993, 4.816, 4.43], [4.518, 3.095, 6.403], [5.726, 1.701, 9.892], [9.358, 6.038, 11.225], [3.941, 7.464, 4.713], [0.433, 0.269, 4.663], [0.282, 3.796, 4.504], [2.788, 4.871, 4.977], [3.505, 2.38, 0.253], [9.408, 1.896, 4.597], [7.018, 10.555, 10.289], [2.289, 4.419, 7.795], [11.097, 1.144, 2.063], [1.683, 8.033, 6.386], [8.494, 8.548, 9.166], [6.879, 6.221, 9.731], [2.187, 9.849, 8.597], [9.777, 9.786, 11.245], [5.117, 0.838, 4.808], [9.405, 9.191, 6.488], [10.486, 10.782, 8.682], [6.942, 4.31, 0.267], [7.259, 7.803, 0.396], [6.365, 8.229, 3.363], [9.254, 5.809, 8.286], [7.574, 6.04, 2.214], [4.277, 6.183, 2.613], [5.256, 0.295, 1.014], [0.688, 3.447, 0.44], [7.789, 10.019, 1.377], [2.468, 3.874, 2.447], [2.365, 7.007, 8.983], [7.159, 4.263, 7.161], [0.313, 5.296, 9.515], [2.749, 9.981, 4.617], [7.729, 1.641, 0.401], [9.954, 3.494, 6.779], [3.831, 11.21, 9.772], [1.047, 11.088, 11.023], [2.887, 8.98, 0.026], [9.364, 10.657, 3.403], [10.179, 1.412, 10.725], [5.693, 11.193, 7.668], [2.902, 4.92, 10.767], [7.016, 7.177, 7.089], [7.01, 3.341, 2.96], [4.699, 5.708, 7.233], [2.988, 0.669, 6.99], [9.352, 8.081, 2.417], [11.192, 8.118, 8.599], [2.434, 0.216, 2.412], [0.168, 9.702, 1.946], [2.59, 1.957, 4.621], [8.052, 1.343, 8.615], [9.44, 3.368, 1.477], [1.324, 6.815, 3.283]]}}, "run_times": ["melt and quench on the learned potential PET-MAD-S 1.6 (with VASP's single points, to correct its pressure), 6 runs (100 to 102 atoms): 6,919 to 9,547 s each on 4 vCPUs (AMD EPYC).", "r²SCAN+rVV10 relaxation in VASP, 6 runs (100 to 102 atoms): 376 to 1,545 s each on 16 vCPUs (AMD EPYC, Intel Xeon).", "r²SCAN response to a field in VASP, 4 runs (100 to 102 atoms): 933 to 1,976 s each on 16 vCPUs (AMD EPYC).", "r²SCAN+rVV10 force constants in VASP, 4 runs (100 to 102 atoms): 624 to 834 s each on 16 vCPUs (AMD EPYC).", "r²SCAN+rVV10 elastic constants in VASP, 6 runs (100 to 102 atoms): 773 to 2,609 s each on 16 vCPUs (AMD EPYC, Intel Xeon).", "HSE06 levels in VASP, 4 runs (100 to 102 atoms): 161 to 258 s each on 16 vCPUs (AMD EPYC, Intel Xeon).", "r²SCAN optical spectrum in VASP, 4 runs (100 to 102 atoms): 402 to 875 s each on 16 vCPUs (AMD EPYC, Intel Xeon)."]}